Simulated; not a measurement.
{"formula": "MgAl2O4", "space_group": "Pnma", "property": "self-trapping of a carrier as a small polaron", "of": {"carrier": "electron"}, "method": {"name": "r²SCAN supercell at one k-point, searched from several distortions in PBEsol, with the carrier's self-interaction avoided by taking its energy from an orbital of the distorted, neutral cell and its forces from a run with a twentieth of it, and corrected for the cell's size", "program": "VASP 6.6.1, with our DFT code for the permittivities, and pydefect 0.10.1 for the correction", "known_error": "In 34 cases in oxides and halides, of which only three were free holes, it agreed with measurement on whether a carrier traps itself."}, "notes": ["A starting distortion around a single atom was calculated for Mg and Al, and for no other element.", "The remaining notes are on the crystal's structure and ground state.", "The measured crystal that matches it was made under high pressure, and may be only metastable at normal pressure.", "A real form can lie above another if it is made at high pressure or temperature. DFT can also misrank two forms, as r²SCAN puts rutile above anatase, and hcp Co above bcc.", "The gap in r²SCAN is typically 20 to 30% too narrow, by our tests."], "structure": {"cell": {"a": 8.661, "b": 2.784, "c": 9.932}, "sites": [["Mg", "4c", 0.2451, 0.25, 0.1524], ["Al", "4c", 0.0585, 0.25, 0.3834], ["Al", "4c", 0.0868, 0.25, 0.8967], ["O", "4c", 0.0883, 0.25, 0.5706], ["O", "4c", 0.2992, 0.25, 0.8315], ["O", "4c", 0.3799, 0.25, 0.5292], ["O", "4c", 0.4638, 0.25, 0.2838]], "relaxed_in": "r²SCAN", "starting_structure": "a measured one from the Crystallography Open Database"}, "values": {"trapping_energy_eV": 0.0}, "ground_state": {"method": "r²SCAN", "program": "our DFT code", "energy_above_hull_meV_per_atom": 90, "magnetic_order": "none"}, "notes_on_the_results": {"notes": ["The supercell has 112 atoms, and its images lie 10.3 Å apart. In that cell, at one mean-value k-point, away from Γ, VASP relaxed four starting distortions with PBEsol, and then with r²SCAN the two lowest that stayed localised and the likeliest that didn't. In r²SCAN, at that k-point, the undistorted cell's lowest empty orbital is 59% on O, 22% on Mg and 19% on Al, counting only what lies within spheres about the atoms, which would miss much of it if it is s-like. The electron's level is the energy of the lowest empty orbital of the distorted, neutral cell.", "A localised electron is only metastable, and costs 0.45 eV more than a free one at the conduction-band bottom. So the trapping energy is given as 0. Its level lies 1.60 eV below that edge, and the distortion costs 2.05 eV.", "25% of its orbital is on one Mg, with 36% in all on three O and 7% on one Al nearby. The Mg's 8 bonds to O, of 2.14 to 2.52 Å, change by between −0.11 and +0.46 Å. The Mg moves 0.31 Å relative to those neighbours.", "These energies already include pydefect's correction for the cell's small size, mostly for the ions' polarisation beyond it. It lowers the electron's energy by 0.51 eV and deepens its level by 1.02 eV, but those parts depend on the supercell, and only the totals belong to the crystal. The correction uses a high-frequency permittivity of 3.1, and a static permittivity of 12 to 20 by axis.", "The remaining notes are on the crystal's structure and ground state.", "The crystal lies 90 meV per atom above another structure of this formula, a measured one (COD 9005807) in space group Fd-3m."]}, "run_times": {"this_property": ["Our DFT code, r²SCAN single point (28 atoms, 40 k-points): 9 s on 4 vCPUs (AMD EPYC).", "Our DFT code, r²SCAN DFPT Γ-point phonons, permittivity and Born charges with their ground state (28 atoms, 40 k-points, further k-points of its own for the field's response): 45 s on 16 vCPUs (AMD EPYC).", "pydefect, finite-size charge corrections, 5 runs: 2 to 6 s each on 4 vCPUs, summing to 20 s."]}}